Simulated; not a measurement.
{"formula": "MgRuSn", "space_group": "P4/nmm", "property": "relaxed structure and formation energy", "method": {"name": "r²SCAN", "program": "dft", "known_error": "On alloys and other crystals with few anions or none in our tests, it missed measured formation enthalpies by 0.05 eV per atom and volumes by 1.5% on average. Its competing phases and elements may have used one too. Put on one zero, their energies agreed within 0.13 meV per atom in nine of ten, but about one magnetic run in fifty ended in another state."}, "notes": ["A learned potential took the relaxation's first steps, and DFT finished it. No distortion of lower symmetry was looked for, except any that an order of spins or orbitals brings, so the crystal may be unstable against one.", "The values with spin–orbit coupling rest on a further run, with no atom moved. All the others leave it out.", "The hull is built from a list of measured and predicted phases of these elements, in the same method. Most of those were relaxed by a learned potential and then loosely by DFT, which in a few left the potential's cell as it was.", "In our tests the cohesive energies of 22 transition metals missed by 0.4 eV per atom on average, and a compound carries its elements' errors in proportion.", "The states at the Fermi level are averaged over about 0.1 eV.", "The formation energy is relative to hcp Mg, hcp Ru and grey Sn.", "Our list of phases has no other structure of this formula, so none was compared.", "r²SCAN puts grey tin, the reference for Sn, about 0.1 eV per atom too far below white tin, the metal (against the real difference in Mehl et al., arXiv:2010.07168). So a metal's formation energy can be about 0.1 eV too high for each Sn atom, as our fit to measured intermetallics also finds, with a wide scatter. That changes its energy above the hull only where elemental Sn is a competing phase."], "values": {"formation_energy_eV_per_atom": -0.215, "energy_above_hull_meV_per_atom": 0, "cohesive_energy_eV_per_atom": 3.97, "band_gap_eV": 0.0, "states_at_fermi_level_per_eV_per_atom": 0.41, "unenhanced_sommerfeld_coefficient_mJ_per_K2_per_mol_of_atoms": 0.97, "density_g_per_cm3": 6.8, "volume_Å3_per_atom": 19.88, "magnetic_order": "none", "formation_energy_with_spin_orbit_eV_per_atom": -0.215, "band_gap_with_spin_orbit_eV": 0.0, "states_at_fermi_level_with_spin_orbit_per_eV_per_atom": 0.42, "dimensions_of_bonding": 3, "is_polar": false, "nearest_neighbours_Å": {"Ru–Sn": 2.67, "Mg–Ru": 2.79}, "neighbours": {"Mg": "4 Ru at 2.79 Å and 5 Sn (1 at 3.00 and 4 at 3.09 Å) [1 more Sn at 3.27 Å]", "Ru": "4 Sn at 2.67 Å, 4 Mg at 2.79 Å and 4 Ru at 3.08 Å", "Sn": "4 Ru at 2.67 Å and 5 Mg (1 at 3.00 and 4 at 3.09 Å) [1 more Mg at 3.27 Å]"}, "lowest_mixture_of_other_formulas": [{"formula": "MgRu4Sn3", "space_group": "R-3m", "share_of_atoms": 0.606, "formation_energy_eV_per_atom": -0.169, "structure_is_from": "our own calculations"}, {"formula": "Mg2Sn", "space_group": "Fm-3m", "share_of_atoms": 0.318, "formation_energy_eV_per_atom": -0.26, "structure_is_from": "the Materials Project"}, {"formula": "Mg3Ru2", "space_group": "P4_132", "share_of_atoms": 0.076, "formation_energy_eV_per_atom": -0.138, "structure_is_from": "the Materials Project"}], "energy_above_that_mixture_meV_per_atom": -20}, "structure": {"origin_choice": 2, "cell": {"a": 4.362, "c": 6.27}, "sites": [["Mg", "2c", 0.25, 0.25, 0.2772], ["Ru", "2a", 0.75, 0.25, 0], ["Sn", "2c", 0.25, 0.25, 0.7553]], "relaxed_in": "r²SCAN", "before_relaxation": {"source": "a calculated one from the Open Quantum Materials Database", "space_group": "P4/nmm", "origin_choice": 2, "cell": {"a": 4.375, "c": 6.318}, "sites": [["Mg", "2c", 0.25, 0.25, 0.278], ["Ru", "2a", 0.75, 0.25, 0], ["Sn", "2c", 0.25, 0.25, 0.7508]]}}, "notes_on_the_results": {"notes": ["The relaxed crystal is itself among the listed phases, one from OQMD.", "No lower state came from starting with parallel spins."]}, "run_times": {"relaxation_and_ground_state": ["The learned potential PET-MAD, first guess at the structure, which DFT may not use (6 atoms): 11 s on 4 vCPUs (AMD EPYC).", "r²SCAN single point, 5 runs (6 atoms): from 5 s (256 k-points, light settings) to 10 s (256 k-points, spin-polarised, light settings) on 4 vCPUs (AMD EPYC), summing to 41 s.", "r²SCAN relaxation (6 atoms, 288 k-points, 6 steps): 14 s on 4 vCPUs (AMD EPYC).", "r²SCAN single point with band energies (6 atoms, 392 k-points, bands at 186 k-points): 11 s on 4 vCPUs (AMD EPYC).", "r²SCAN single point with density of states (6 atoms, 245 k-points, 1,960-point k-mesh for the density of states): 8 s on 4 vCPUs (AMD EPYC).", "r²SCAN+SOC single point with density of states (6 atoms, 245 k-points, 1,960-point k-mesh for the density of states): 20 s on 16 vCPUs (AMD EPYC).", "Together these used 11 vCPU-minutes."]}}